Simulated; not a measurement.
{"formula": "C12H10Cl2HgN2O4", "space_group": "P-1", "property": "relaxed structure and formation energy", "method": {"name": "r²SCAN+rVV10", "program": "dft", "known_error": "On molecular and organic crystals with hydrogen in our tests, none with a Hubbard U, it put 14 formation energies 0.1 eV per atom below their measured enthalpies, and made volumes 5% too small, on average. Its competing phases and elements may have used any of our builds. Put on one zero, their energies agreed within 0.13 meV per atom in nine of ten, but about one magnetic run in fifty ended in another state."}, "notes": ["The values with spin–orbit coupling rest on a further run, with no atom moved. All the others leave it out.", "The hull is built from a list of measured and predicted phases of these elements, in the same method. Most of those were relaxed by a learned potential and then loosely by DFT, which in a few left the potential's cell as it was.", "The formation energy leaves out zero-point energy, which matters with so much hydrogen.", "An organic compound can lie far above the hull and still keep, since its bonds change only over high barriers.", "The groups are judged by their atoms' distances, and leave out bonds to metals.", "A label such as H1 counts that element's sites, in the structure's order.", "Our list of phases has no other structure of this formula, so none was compared.", "The gap in r²SCAN+rVV10 is typically 20 to 30% too narrow, by our tests."], "values": {"formation_energy_eV_per_atom": -0.367, "energy_above_hull_meV_per_atom": 214, "cohesive_energy_eV_per_atom": 4.89, "band_gap_eV": 2.43, "gap_is_direct": false, "least_direct_gap_eV": 2.44, "density_g_per_cm3": 2.55, "volume_Å3_per_atom": 10.86, "magnetic_order": "none", "formation_energy_with_spin_orbit_eV_per_atom": -0.366, "band_gap_with_spin_orbit_eV": 2.39, "least_direct_gap_with_spin_orbit_eV": 2.4, "covalent_groups_of_non_metals_per_formula_unit": {"C6H5NO2": 2}, "dimensions_of_bonding": 1, "is_polar": false, "nearest_neighbours_Å": {"H–O": 1.02, "H–C": 1.08, "C–O": 1.24, "N–C": 1.33, "C–C": 1.38, "N–Hg": 2.42, "H–Cl": 2.58}, "neighbours": {"N": "2 C at 1.33 and 1.34 Å (119° apart) and 1 Hg at 2.42 Å", "H1, H2, H3 and H4": "1 C at 1.08 Å", "H5": "1 O at 1.02 Å, facing 1 O at 1.56 Å (O–H···O 178°)", "Hg": "2 N at 2.42 Å and 4 Cl (2 at 2.64 and 2 at 2.71 Å) [HgN₂Cl₄ octahedron, angles 84 to 96°]", "C1 and C3": "1 H at 1.08 Å and 2 C at 1.38 to 1.40 Å (C–C–C 119°)", "C2 and C4": "1 H at 1.08 Å, 1 N at 1.33 to 1.34 Å and 1 C at 1.39 Å (N–C–C 122°)", "C5": "3 C (1 at 1.39, 1 at 1.40 and 1 at 1.47 Å)", "C6": "2 O at 1.24 and 1.31 Å (123° apart) and 1 C at 1.47 Å", "O1": "1 H at 1.02 Å and 1 C at 1.31 Å", "O2": "1 C at 1.24 Å", "Cl": "2 H at 2.58 and 2.63 Å (bonded to other atoms) and 2 Hg at 2.64 and 2.71 Å (Hg–Cl–Hg 88°)"}, "shortest_distances_of_other_pairs_Å": {"Hg–Hg": 3.73}, "lowest_mixture_of_other_formulas": [{"formula": "C", "share_of_atoms": 0.347}, {"formula": "NH4HCO3", "space_group": "Pccn", "share_of_atoms": 0.323, "formation_energy_eV_per_atom": -0.965, "structure_is_from": "the Materials Project"}, {"formula": "NH4Cl", "space_group": "P-43m", "share_of_atoms": 0.194, "formation_energy_eV_per_atom": -0.706, "structure_is_from": "the Materials Project"}, {"formula": "HgCl", "space_group": "I4/mmm", "share_of_atoms": 0.065, "formation_energy_eV_per_atom": -0.738, "structure_is_from": "the Materials Project"}, {"formula": "H2O", "space_group": "R-3", "share_of_atoms": 0.048, "formation_energy_eV_per_atom": -1.067, "structure_is_from": "the Materials Project"}, {"formula": "CO2", "space_group": "Pa-3", "share_of_atoms": 0.024, "formation_energy_eV_per_atom": -1.384, "structure_is_from": "the Materials Project"}], "energy_above_that_mixture_meV_per_atom": 214}, "measured": ["Measured at 298 K: a = 3.830 Å, b = 6.563 Å, c = 14.583 Å, α = 98.00°, β = 95.31° and γ = 92.96° (Acta Crystallographica E, 2012; COD 2234471). The relaxed volume is 6.6% smaller. In the measured cell, the relaxed fractional coordinates put every atom but H within 0.19 Å of its measured place, and every H within 0.25 Å. A measured place of H is often rough, above all where it was found with X-rays, which hardly see H and put it too near the atom that it is bonded to.", "Measured: volume 11.63 Å³/atom (298 K, diffraction)."], "structure": {"cell": {"a": 3.726, "b": 6.483, "c": 14.311, "alpha": 98.81, "beta": 96.02, "gamma": 96.58}, "sites": [["N", "2i", 0.063, 0.22, 0.1547], ["H", "2i", 0.0647, 0.5219, 0.4089], ["H", "2i", 0.1355, 0.5282, 0.8958], ["H", "2i", 0.1411, 0.3217, 0.7345], ["H", "2i", 0.2606, -0.0189, 0.2154], ["H", "2i", 0.388, 0.1484, 0.536], ["Hg", "1a", 0, 0, 0], ["C", "2i", 0.0641, 0.4381, 0.3373], ["C", "2i", 0.0455, 0.5891, 0.8322], ["C", "2i", 0.0484, 0.475, 0.7417], ["C", "2i", 0.1728, 0.1354, 0.2299], ["C", "2i", 0.1786, 0.2391, 0.3228], ["C", "2i", 0.3113, 0.1338, 0.4012], ["O", "2i", 0.2777, 0.2293, 0.4871], ["O", "2i", 0.4463, 0.9683, 0.386], ["Cl", "2i", 0.4667, 0.7672, 0.0681]], "relaxed_in": "r²SCAN+rVV10", "before_relaxation": {"source": "a measured one from the Crystallography Open Database", "space_group": "P-1", "cell": {"a": 3.83, "b": 6.563, "c": 14.583, "alpha": 98, "beta": 95.31, "gamma": 92.96}, "sites": [["N", "2i", 0.041, 0.2183, 0.1575], ["H", "2i", 0.0472, 0.5074, 0.3962], ["H", "2i", 0.1553, 0.5307, 0.8805], ["H", "2i", 0.1561, 0.3463, 0.7338], ["H", "2i", 0.2382, 0.0034, 0.223], ["H", "2i", 0.3885, 0.1613, 0.5208], ["Hg", "1a", 0, 0, 0], ["C", "2i", 0.0469, 0.4357, 0.3365], ["C", "2i", 0.0737, 0.5901, 0.8289], ["C", "2i", 0.0746, 0.4781, 0.7408], ["C", "2i", 0.159, 0.1356, 0.232], ["C", "2i", 0.1692, 0.2376, 0.3225], ["C", "2i", 0.3083, 0.1344, 0.4004], ["O", "2i", 0.2918, 0.2273, 0.483], ["O", "2i", 0.4361, 0.9622, 0.3835], ["Cl", "2i", 0.4257, 0.7728, 0.0621]]}}, "notes_on_the_results": {"notes": ["DFT reaches this structure both by itself and after a learned potential has taken the relaxation's first steps. No distortion of lower symmetry was looked for, except any that an order of spins or orbitals brings, so the crystal may be unstable against one.", "Its volume ends 7% smaller than in the measured structure from which it began. The calculation leaves out thermal and zero-point expansion.", "Through its 2 N and 4 Cl, Hg shares edges with 2 Hg. That count leaves out C and O.", "The strongest bonds, judged by their lengths, form chains, and the shortest contact between those is H–O at 1.56 Å. Between atoms other than H it is O–O at 2.57 Å.", "The formation energy is relative to N₂ molecules, H₂ molecules, solid Hg, graphite, O₂ molecules and Cl₂ molecules.", "No moments survive from a start with parallel spins.", "The band gap is indirect, from Γ to the zone-boundary point k = (0, 0.5, 0). The least direct gap lies at the zone-boundary point k = (0, 0.5, 0). Here k is in the reciprocal axes of the conventional cell."]}, "run_times": {"relaxation_and_ground_state": ["The learned potential PET-MAD, first guess at the structure, which DFT may not use (31 atoms): 17 s on 4 vCPUs (Intel Xeon).", "r²SCAN+rVV10 single point, 3 runs (31 atoms): from 8 s (24 k-points) to 14 s (30 k-points, spin-polarised) on 16 vCPUs (AMD EPYC), summing to 33 s.", "r²SCAN+rVV10 relaxation, 5 runs (31 atoms): from 9 s (30 k-points, 2 steps) to 29 s (30 k-points, 13 steps) on 16 vCPUs (AMD EPYC), summing to 85 s.", "r²SCAN+rVV10 single point with band energies, 2 runs (31 atoms, 30 k-points): 9 s (bands at 14 k-points) and 19 s (bands at 149 k-points) on 16 vCPUs (AMD EPYC).", "r²SCAN+rVV10+SOC single point with band energies (31 atoms, 24 k-points, bands at 12 k-points): 15 s on 16 vCPUs (AMD EPYC).", "Together these used 44 vCPU-minutes."]}}